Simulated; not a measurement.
{"formula": "C18H16B2F8N4", "space_group": "P-1", "property": "Bader charges", "method": {"name": "r²SCAN+rVV10, with Bader's analysis of the density", "program": "our DFT code", "known_error": "In our tests on over 100 crystals, our DFT code's and VASP's mean charges of an element differed by 0.01 e in the median, and by about 0.3 e at most, in perchlorates, where our DFT code's match a calculation with all the electrons."}, "notes": ["Sites are numbered by element in the order of the structure's list, and are given only where an element's atoms differ by 0.05 e or more.", "A Bader charge is not an oxidation state: in a salt it's usually smaller, and in an alloy it also counts how the atoms share the space.", "Our own script averages the atoms' charges, and gives any maximum of the density on a bond between two like atoms of a non-metal or metalloid to those atoms.", "The remaining notes are on the crystal's structure and ground state.", "In a crystal of molecules, the gap in r²SCAN+rVV10 was typically 35 to 45% narrower than by G₀W₀ in our tests."], "caution": "The crystal's structure or ground state is in some doubt; see the notes after the results.", "structure": {"cell": {"a": 7.659, "b": 7.546, "c": 8.78, "alpha": 63.16, "beta": 83.04, "gamma": 84.67}, "sites": [["C", "2i", -0.0009, 0.2284, 0.0133], ["C", "2i", 0.0719, 0.5412, 0.684], ["C", "2i", 0.0958, 0.4698, 0.2303], ["C", "2i", 0.1344, 0.6257, 0.0624], ["C", "2i", 0.163, 0.2392, 0.9273], ["C", "2i", 0.1995, 0.3976, 0.7634], ["C", "2i", 0.2024, 0.1791, 0.4799], ["C", "2i", 0.3843, 0.3417, 0.2151], ["C", "2i", 0.4136, 0.4963, 0.0478], ["H", "2i", 0.0319, 0.8906, 0.8603], ["H", "2i", 0.1027, 0.6614, 0.5585], ["H", "2i", 0.1175, 0.0689, 0.484], ["H", "2i", 0.141, 0.249, 0.5585], ["H", "2i", 0.2656, 0.1272, 0.985], ["H", "2i", 0.3303, 0.4079, 0.6979], ["H", "2i", 0.3292, 0.1104, 0.5224], ["H", "2i", 0.4858, 0.2317, 0.2767], ["B", "2i", 0.3585, 0.8201, 0.3315], ["N", "2i", 0.2297, 0.3325, 0.3022], ["N", "2i", 0.2928, 0.6363, 0.9744], ["F", "2i", 0.1835, 0.896, 0.3024], ["F", "2i", 0.396, 0.8091, 0.4887], ["F", "2i", 0.3731, 0.6292, 0.3416], ["F", "2i", 0.4745, 0.9453, 0.2]], "relaxed_in": "r²SCAN+rVV10", "starting_structure": "a measured one from the Crystallography Open Database"}, "values": {"mean_charges_e": {"C": 0.27, "H": 0.13, "B": 2.51, "N": -1.27, "F": -0.87}, "charges_of_unlike_sites_e": {"C1": -0.02, "C2": 0.0, "C3": 0.41, "C4": 0.57, "C5": -0.02, "C6": -0.02, "C7": 0.28, "C8": 0.59, "C9": 0.68, "H1": 0.11, "H2": 0.13, "H3": 0.08, "H4": 0.09, "H5": 0.14, "H6": 0.14, "H7": 0.14, "H8": 0.21, "N1": -1.31, "N2": -1.22}, "mean_basin_volumes_Å3": {"C": 9.7, "H": 5.5, "B": 1.0, "N": 13.3, "F": 15.7}}, "ground_state": {"method": "r²SCAN+rVV10", "program": "our DFT code", "energy_above_hull_meV_per_atom": 208, "magnetic_order": "none"}, "notes_on_the_results": {"notes": ["The remaining notes are on the crystal's structure and ground state.", "The crystal's relaxation moved far from the starting structure.", "Its volume ends 7% smaller than in the measured structure from which it began. The calculation leaves out thermal and zero-point expansion."]}, "run_times": {"this_property": ["Our DFT code, r²SCAN+rVV10 single point with Bader charges (48 atoms, 100 k-points): 36 s on 16 vCPUs (AMD EPYC)."]}}